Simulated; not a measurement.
{"formula": "PdAl2", "space_group": "Fm-3m", "property": "Raman spectrum", "method": {"name": "harmonic modes at Γ, from force constants by perturbation theory in r²SCAN", "program": "The DFT code, with our own scripts for the modes and their symmetries", "known_error": "In our tests on 8 metals, half of 23 measured Raman lines were met within 2.1%, but three were 13 to 15% off."}, "notes": ["The lines' areas aren't calculated.", "The k-points can move a metal's low modes far: in our tests a denser mesh raised one by half in one metal, and made a large imaginary one real in another."], "caution": "Some of these results are doubtful; see the notes after them.", "structure": {"cell": {"a": 5.902}, "sites": [["Pd", "4a", 0, 0, 0], ["Al", "8c", 0.25, 0.25, 0.25]], "relaxed_in": "r²SCAN", "starting_structure": "a calculated one from the Materials Project"}, "values": {"lines_allowed_by_symmetry": 1, "strongest_line_cm-1": 279, "strongest_line_percent_of_area": null, "strongest_line_efficiency_1e-9_per_cm_per_sr": null, "total_efficiency_1e-9_per_cm_per_sr": null, "lines": [{"frequency_cm-1": 279, "symmetry": "T2g", "kinetic_energy_and_motion": "Al 100%"}], "optical_modes_by_where_symmetry_allows_them": {"Raman": "T2g", "infrared": "T1u"}}, "ground_state": {"method": "r²SCAN", "program": "dft", "energy_above_hull_meV_per_atom": 39, "magnetic_order": "none"}, "notes_on_the_results": {"notes": ["In r²SCAN the crystal has no gap, so any laser would be in resonance.", "A separate calculation of its harmonic spectrum, by frozen waves, found no imaginary mode at its own wavevectors."]}, "run_times": {"this_property": ["r²SCAN DFPT Γ-point phonons with their ground state (3 atoms, 16×16×16 k-mesh): 45 s on 16 vCPUs (AMD EPYC)."]}}